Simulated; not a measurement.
{"subject": "Diffusion of one Zr adatom on Pd(100)", "series": ["Adatoms on Pd(100), in which the adatom changes", "Zr adatoms on metals' fcc (100) faces, in which the substrate's metal changes"], "substrate": "The cell has Pd₈₀ and one adatom, in 10.96 × 10.96 Å at 90°, and is 23.2 Å high. It was cut from the fcc crystal (a = 3.875 Å in PBEsol), with close-packed rows along x, and its lowest 32 atoms are held. The clean slab was relaxed in each semilocal method, also from one random shake, which found nothing lower by over 0.02 eV. No other reconstruction was tried, whatever the real face does.", "method": {"PBEsol": "Plane-wave PAW in the DFT code, with a cutoff of 420 eV (the middle of a smooth one), 3 × 3 k-points centred on Γ, Gaussian smearing of 0.15 eV extrapolated to zero, and a dipole correction. Sites and saddles were run without spin, unless a test of each found a lower magnetic state. Each site and saddle is converged to 0.03 eV/Å on DFT's own forces, and each saddle's DFT curvature along its path is negative or nearly zero, unless a doubt says otherwise. Forces had an SCF tolerance of 1e-6 eV an atom, which is looser than the default. Each energy had the default, and the program's search for lower electronic states. In a magnetic slab that search keeps the order of the slab's moments.", "r²SCAN+rVV10": "Converged in the same way at its own lattice constant (+0.4%), with a cutoff of 450 eV. Its points began at PBEsol's, and it had no search of its own for other sites or paths.", "RPBE": "Converged in the same way at its own lattice constant (+2.7%), with a cutoff of 420 eV. Its points began at PBEsol's, and it had no search of its own for other sites or paths.", "search": "The learned potential PET-MAD-S v1.6.0 and then PET-OMAD-S v1.0.0, corrected to this case's 17 PBEsol points, proposed the structures. From 5 unlike places it found 1 site and traced 1 path between sites, and 2 exchanges with one surface atom, of which DFT followed the lowest if it came within about 0.6 eV of the hops. Every energy here is DFT's, but which sites a saddle joins, and the stability of each point in other directions, rest on that corrected potential.", "left_out": "The energies have no zero-point or thermal part, and no spin–orbit coupling. The cell is neutral, and the surface has no defects but those named."}, "known_errors": ["Against 87 measured barriers on flat faces, mostly of metals, r²SCAN+rVV10's median error is 26% (0.08 eV), more often too high than too low, which misses our mark of 20%. Between cases that share an adatom or a substrate and differ by over 0.1 eV, it has the right order in 169 of 186 pairs, with a mean error of 47% of the mean difference. The measurements have errors too, and those of different laboratories sometimes differ severalfold. On the 67 that all three have, the median errors are 25% in r²SCAN+rVV10, 26% in PBEsol and 19% in RPBE.", "Against 26 measured adsorption energies of metal atoms, nearly all on metals, r²SCAN+rVV10's median error is 26% (0.53 eV; always guessing the measured median gives 15%), and it binds too strongly in 21. That misses our mark of 10%.", "A harder search from other starts, begun on another potential, was made for 24 random cases of this sort. It changed none of 31 barriers by over 0.03 eV, and 2 more had a value in only one of the searches. Rearranged structures are only met by chance, and it met one over 0.1 eV below the usual search's lowest in 1 of those cases. In one its lowest site was 1.6 eV (20%) higher.", "In 15 random cases on flat metals, two more layers with a finer k-mesh and more vacuum changed barriers by a mean of 0.01 eV (2% of their mean size) and at most 0.03 eV, and adsorption energies by a mean of 0.04 eV (1% or less of their mean size) and at most 0.14 eV. In 1 case the larger cell gave no barrier. In one more the two cells' lowest sites were unlike structures, 2.8 eV apart.", "In 11 random cases on flat metals, a wider cell changed barriers by a mean of 0.01 eV (3% of their mean size) and at most 0.07 eV, and adsorption energies by a mean of 0.04 eV (1% of their mean size) and at most 0.11 eV. In one more the two cells' lowest sites were unlike structures, 1.1 eV apart."], "meanings": "An adsorption energy is from the clean slab and the free atom, and is negative where the atom binds. A barrier for hopping is the highest saddle on the lowest route that was found from the adatom's lowest site to a copy of it, less that site's energy. A structure counts as rearranged, and not as a site, if an atom of the slab has left its place, or if the adatom lies over 2 Å below where it would touch the slab from above (by covalent radii). In an exchange the adatom takes a surface atom's place, and that atom becomes the adatom. Its barrier also counts from the lowest site.", "doubts": ["Some of these results are doubtful; see the notes after them."], "energies_eV": {"barrier for hopping, in the easiest direction": {"PBEsol": 1.263, "r²SCAN+rVV10": 1.256, "RPBE": 1.192}, "barrier for exchange with a surface atom": {"PBEsol": 0.591, "r²SCAN+rVV10": 0.549, "RPBE": 0.376}, "adsorption energy": {"PBEsol": -8.865, "r²SCAN+rVV10": -8.011, "RPBE": -7.428}}, "agreement_between_methods": ["The barrier for hopping spans 0.071 eV among these 3 methods, or 6% of their mean size.", "The adsorption energy spans 1.437 eV among these 3 methods, or 18% of their mean size.", "Of the easiest hop and exchange, exchange is lower in PBEsol, r²SCAN+rVV10 and RPBE.", "They agree on the sign of each energy that more than one of them gives."], "rates_per_second": {"about": "At 25, 100, 250 and 400 °C, for crossing one copy of that saddle from the site that its barrier counts from, by transition-state theory with no tunnelling or recrossing. Every method takes PBEsol's prefactors, which treat the adatom alone, on a held slab, as a quantum harmonic oscillator. The prefactors haven't been checked against measurements, and an error of 0.1 eV in a barrier changes a rate 49-fold at 25 °C and 5.6-fold at 400 °C.", "hopping, in the easiest direction": {"prefactor": "2.9e12, 2.9e12, 2.9e12, 2.9e12 (from vibrations of 4.3, 4.3 and 5.6 THz at the site, and 5.3 and 6.6 THz across the saddle)", "PBEsol": "1.3e-9, 2.6e-5, 2.0e0, 1.0e3", "r²SCAN+rVV10": "1.7e-9, 3.2e-5, 2.3e0, 1.2e3", "RPBE": "2.1e-8, 2.3e-4, 9.7e0, 3.5e3", "fastest_over_slowest": "16, 9.1, 4.8, 3.4"}, "exchange with a surface atom": {"prefactor": "2.9e12, 2.9e12, 2.9e12, 2.9e12 (assumed to be that for hopping in the easiest direction, so these rates may be tenfold off or more)", "PBEsol": "3.0e2, 3.1e4, 6.0e6, 1.1e8", "r²SCAN+rVV10": "1.5e3, 1.1e5, 1.5e7, 2.3e8", "RPBE": "1.3e6, 2.5e7, 7.0e8, 4.5e9", "fastest_over_slowest": "4.3e3, 8.0e2, 1.2e2, 41"}}, "routes_in_PBEsol": {"barrier for hopping, in the easiest direction": "Routes of this height span the whole plane. On the corrected potential one of them has 1 move, of 2.7 Å, and advances by (0.0, 2.7) Å.", "barrier for exchange with a surface atom": "On the corrected potential the Pd atom that is pushed out ends 3.9 Å from where the adatom was."}, "sites_and_saddles_in_PBEsol": {"lowest site": {"place": "a fourfold hollow", "nearest_neighbours_A": "4 Pd at 2.45", "height_over_the_clean_slab's_outermost_atom_A": 1.47, "most_displaced_atom_of_the_slab": "Pd, by 0.15 Å", "adatom's_Bader_charge_e": 1.43, "adatom's_Hirshfeld_moment_muB": 0.0, "change_in_the_work_function_eV": -0.87, "atoms_around_the_adatom_A": "Zr 0.00 0.00 0.00; Pd -1.44 1.44 -1.36; Pd -1.44 -1.45 -1.36; Pd 1.45 1.44 -1.35; Pd 1.45 -1.44 -1.35; Pd 0.01 0.00 -3.28"}, "saddle of the hop": {"energy_over_the_lowest_site_eV": 1.263, "place": "a bridge", "nearest_neighbours_A": "2 Pd at 2.28", "height_over_the_clean_slab's_outermost_atom_A": 1.56, "most_displaced_atom_of_the_slab": "Pd, by 0.24 Å", "adatom's_Bader_charge_e": 1.38, "adatom's_Hirshfeld_moment_muB": 0.0, "change_in_the_work_function_eV": -0.9, "adatom's_rough_share_of_the_motion_along_the_path": 0.92, "atoms_around_the_adatom_A": "Zr 0.00 0.00 0.00; Pd -1.60 0.00 -1.63; Pd 1.60 0.00 -1.63; Pd -1.36 -2.69 -1.45; Pd -1.36 2.69 -1.45; Pd 1.37 2.70 -1.45; Pd 1.37 -2.70 -1.45; Pd 0.00 1.37 -3.41; Pd 0.00 -1.37 -3.41"}, "saddle of the exchange": {"energy_over_the_lowest_site_eV": 0.591, "nearest_neighbours_A": "1 Pd at 2.38, 2 Pd at 2.41, 1 Pd at 2.61, 1 Pd at 2.70", "height_over_the_clean_slab's_outermost_atom_A": 0.9, "most_displaced_atom_of_the_slab": "Pd, by 1.28 Å, with its neighbours 1 Zr at 2.38, 2 Pd at 2.51 Å", "adatom's_Bader_charge_e": 1.49, "adatom's_Hirshfeld_moment_muB": 0.0, "change_in_the_work_function_eV": -0.4, "adatom's_rough_share_of_the_motion_along_the_path": 0.34, "atoms_around_the_adatom_A": "Zr 0.00 0.00 0.00; Pd -1.68 -1.68 -0.09; Pd 1.94 -1.17 -0.81; Pd -1.17 1.95 -0.81; Pd 1.76 1.76 -0.79; Pd 0.34 0.34 -2.66; Pd 0.38 -2.34 -2.69; Pd -2.34 0.38 -2.69; Pd -0.87 -3.92 -0.90; Pd -3.92 -0.87 -0.90; Pd 3.09 0.38 -2.80; Pd 0.37 3.09 -2.80"}, "end of the exchange": {"nearest_neighbours_A": "1 Pd at 2.56, 2 Pd at 2.71, 1 Pd at 2.72, 2 Pd at 2.73, 1 Pd at 2.75, 2 Pd at 2.81", "height_over_the_clean_slab's_outermost_atom_A": 0.08, "most_displaced_atom_of_the_slab": "Pd, by 2.60 Å, with its neighbours 1 Zr at 2.56, 2 Pd at 2.65, 1 Pd at 2.67 Å", "place": "in the place of the atom that it pushed out", "adatom's_Bader_charge_e": 1.66, "adatom's_Hirshfeld_moment_muB": 0.0, "change_in_the_work_function_eV": -0.29, "atoms_around_the_adatom_A": "Zr 0.00 0.00 0.00; Pd -1.35 -1.35 1.70; Pd 2.71 0.00 -0.04; Pd 0.00 2.71 -0.03; Pd -1.37 -1.37 -1.91; Pd -1.37 1.35 -1.94; Pd 1.35 -1.36 -1.94; Pd 1.36 1.36 -1.96; Pd 0.03 -2.81 -0.03; Pd -2.81 0.03 -0.03; Pd 2.74 2.74 -0.06; Pd -2.75 2.75 -0.05; Pd 2.75 -2.75 -0.05; Pd -0.01 -0.01 -3.90; Pd -2.77 -2.77 -0.05"}}, "clean_surface": {"work_function_eV": {"PBEsol": 5.24, "r²SCAN+rVV10": 5.14, "RPBE": 4.89}, "top_layer's_d_band_centre_from_the_Fermi_level_eV": {"PBEsol": {"Pd": -1.73}}, "largest_Hirshfeld_moment_of_an_atom_muB": {"PBEsol": 0.0, "r²SCAN+rVV10": 0.47, "RPBE": 0.32}}, "free_atom": {"moment_muB": {"PBEsol": 4.0, "r²SCAN+rVV10": 4.0, "RPBE": 2.0}, "note": "Each is that method's lowest state, while the real atom has 2 unpaired electrons (by ASE's table)."}, "notes_on_the_results": {"doubts": ["For the lowest site, saddle of the hop and saddle of the exchange, the program warned in RPBE that it couldn't confirm the electronic state as the lowest.", "The clean slab is magnetic in r²SCAN+rVV10 (up to 0.47 μB on an atom) and RPBE (up to 0.32 μB on an atom), but not in PBEsol. That magnetism may be an error of the functional, which its values then carry."]}, "run_times": ["r²SCAN+rVV10 relaxation of a bulk metal in the DFT code (1 atoms): 9 s on 8 vCPUs (AMD EPYC).", "r²SCAN+rVV10 relaxation of a clean slab (80 atoms): 1,175 s on 16 vCPUs (AMD EPYC).", "PBEsol relaxation of a bulk metal in the DFT code (1 atoms): 7 s on 8 vCPUs (AMD EPYC).", "PBEsol relaxation of a clean slab, 2 runs (80 atoms): 53 to 284 s each on 16 vCPUs (AMD EPYC).", "search for sites and paths on the learned potential PET-MAD-S v1.6.0 (81 atoms): 272 s on 8 vCPUs (AMD EPYC).", "PBEsol single points that steer the search in the DFT code, 3 runs (81 atoms): 12 to 21 s each on one H100.", "search for sites and paths on the learned potential PET-OMAD-S v1.0.0, corrected to the DFT points so far, 2 runs (81 atoms): 116 to 135 s each on 8 vCPUs (AMD EPYC, Intel Xeon).", "PBEsol points that settle a minimum, and its search for lower states, in the DFT code, 2 runs (81 atoms): 32 to 53 s each on one H100.", "PBEsol points that settle a saddle, and its search for lower states, in the DFT code, 2 runs (81 atoms): 44 to 50 s each on one H100.", "PBEsol single point of a clean slab, with the search for lower states, in the DFT code (80 atoms): 264 s on 16 vCPUs (AMD EPYC).", "PBEsol states of a free atom in the DFT code (1 atoms): 100 s on 8 vCPUs (AMD EPYC).", "PBEsol single points for the adatom's vibrations in the DFT code, 2 runs (81 atoms): 20 to 24 s each on one H100.", "r²SCAN+rVV10 single point of a clean slab, with the search for lower states, in the DFT code (80 atoms): 378 s on 16 vCPUs (AMD EPYC).", "r²SCAN+rVV10 states of a free atom in the DFT code (1 atoms): 291 s on 8 vCPUs (AMD EPYC).", "r²SCAN+rVV10 points that settle a minimum, and its search for lower states, in the DFT code (81 atoms): 92 s on one H100.", "r²SCAN+rVV10 points that settle a saddle, and its search for lower states, in the DFT code, 2 runs (81 atoms): 53 to 61 s each on one H100.", "RPBE relaxation of a bulk metal in the DFT code (1 atoms): 12 s on 8 vCPUs (AMD EPYC).", "RPBE relaxation of a clean slab, 2 runs (80 atoms): 61 to 484 s each on 16 vCPUs (AMD EPYC).", "RPBE single point of a clean slab, with the search for lower states, in the DFT code (80 atoms): 442 s on 16 vCPUs (AMD EPYC).", "RPBE states of a free atom in the DFT code (1 atoms): 22 s on 8 vCPUs (AMD EPYC).", "RPBE points that settle a minimum, and its search for lower states, in the DFT code (81 atoms): 71 s on one H100.", "RPBE points that settle a saddle, and its search for lower states, in the DFT code, 2 runs (81 atoms): 60 to 71 s each on one H100."]}